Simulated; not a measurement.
{"formula": "ZnGa2O4", "space_group": "Fd-3m", "property": "relaxed structure and ground state", "method": {"name": "optB88-vdW", "program": "VASP 6.6.1", "in_general": "The crystal is relaxed with density functional theory in VASP, a plane-wave PAW code, using optB88-vdW, a nonlocal van der Waals functional, with spin. DFT starts from a learned potential's guess (PET-MAD or PET-OMat) where that lies near the starting structure, and from the starting structure too where the guess goes far. A few collinear magnetic orders are tried wherever a moment survives, and the relaxation keeps the starting symmetry unless such an order lowers it. All this is at 0 K, for perfectly ordered crystals, without zero-point energy, spin–orbit coupling or a Hubbard U. VASP gives the energies, forces and stresses, and our own optimiser moves the atoms and the cell, with the stress corrected for the finite cutoff."}, "values": {"volume_Å3_per_atom": 10.66, "density_g_per_cm3": 5.98, "formation_energy_eV_per_atom": -1.958, "band_gap_eV": 2.43, "least_direct_gap_eV": 2.61, "magnetic_order": "none"}, "structure": {"origin_choice": 2, "cell": {"a": 8.421}, "sites": [["Zn", "8a", 0.125, 0.125, 0.125], ["Ga", "16d", 0.5, 0.5, 0.5], ["O", "32e", 0.2614, 0.2614, 0.2614]], "relaxed_in": "optB88-vdW", "starting_structure": "a calculated one from the Materials Project", "before_relaxation": {"space_group": "Fd-3m", "origin_choice": 2, "cell": {"a": 8.342}, "sites": [["Zn", "8a", 0.125, 0.125, 0.125], ["Ga", "16d", 0.5, 0.5, 0.5], ["O", "32e", 0.2615, 0.2615, 0.2615]]}}, "notes_on_the_results": {"notes": ["Relaxed ZnGa₂O₄: space group Fd-3m, 14 atoms in the primitive cell, 10.66 Å³ per atom, 5.98 g/cm³", "Neighbours: Zn has 4 O at 1.99 Å [ZnO₄ tetrahedron]. Ga has 6 O at 2.01 Å [GaO₆ octahedron, angles 84 to 96°]. O has 1 Zn at 1.99 Å and 3 Ga at 2.01 Å. The shortest Ga–Ga distance is 2.98 Å, Zn–Ga 3.49 Å and Zn–Zn 3.65 Å.", "Formation energy: −1.958 eV per atom, from hcp Zn (space group P6_3/mmc), α-Ga (space group Cmce) and O₂ molecules.", "Magnetism: no moments survive from a start with parallel spins.", "Band gap (optB88-vdW): 2.43 eV, indirect, from a point near k = (0.56, 0.56, 0) to Γ. The least direct gap is 2.61 eV, at Γ. Here k is in the reciprocal axes of the conventional cell."]}, "run_times": {"this_calculation": ["VASP, optB88-vdW single point, 2 runs (14 atoms): 33 s (3×3×3 k-mesh, spin-polarised, light settings) and 42 s (5×5×5 k-mesh) on 16 vCPUs (Intel Xeon).", "The learned potential PET-OMat, finite-difference Hessian to precondition DFT's relaxation (14 atoms): 9 s on 4 vCPUs (AMD EPYC).", "VASP, optB88-vdW relaxation (14 atoms, 3×3×3 k-mesh, 3 steps): 53 s on 16 vCPUs (AMD EPYC).", "VASP, optB88-vdW single point with band energies (14 atoms, 4×4×4 k-mesh, bands at 42 k-points): 74 s on 16 vCPUs (Intel Xeon).", "Together these used 54 vCPU-minutes."]}}